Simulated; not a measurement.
{"formula": "Y2AgIn3", "space_group": "P3m1", "property": "relaxed structure and formation energy", "method": {"name": "r²SCAN", "program": "dft", "known_error": "On alloys and other crystals with few anions or none in our tests, it missed measured formation enthalpies by 0.05 eV per atom and volumes by 1.5% on average. Its competing phases and elements may have used one too. Put on one zero, their energies agreed within 0.13 meV per atom in nine of ten, but about one magnetic run in fifty ended in another state."}, "notes": ["A learned potential took the relaxation's first steps, and DFT finished it. No distortion of lower symmetry was looked for, except any that an order of spins or orbitals brings, so the crystal may be unstable against one.", "The hull is built from a list of measured and predicted phases of these elements, in the same method. Most of those were relaxed by a learned potential and then loosely by DFT, which in a few left the potential's cell as it was.", "In our tests the cohesive energies of 22 transition metals missed by 0.4 eV per atom on average, and a compound carries its elements' errors in proportion.", "The states at the Fermi level are averaged over about 0.1 eV.", "A label such as Y1 counts that element's sites, in the structure's order.", "The formation energy is relative to hcp Y (ferromagnetic in r²SCAN, unlike the real metal; the moments lower that metal by about 40 meV per Y atom), fcc Ag and tetragonal In.", "Our list of phases has no other structure of this formula, so none was compared."], "values": {"formation_energy_eV_per_atom": -0.57, "energy_above_hull_meV_per_atom": 0, "cohesive_energy_eV_per_atom": 3.62, "band_gap_eV": 0.0, "states_at_fermi_level_per_eV_per_atom": 0.17, "unenhanced_sommerfeld_coefficient_mJ_per_K2_per_mol_of_atoms": 0.41, "density_g_per_cm3": 7.03, "volume_Å3_per_atom": 24.82, "magnetic_order": "none", "dimensions_of_bonding": 3, "is_polar": true, "nearest_neighbours_Å": {"Ag–In": 2.81, "In–In": 2.89, "Y–Ag": 3.09, "Y–In": 3.17}, "neighbours": {"Y1": "3 Ag at 3.09 Å, 9 In (3 at 3.19, 3 at 3.37 and 3 at 3.68 Å) and 1 Y at 3.52 Å", "Y2": "9 In (3 at 3.17, 3 at 3.19 and 3 at 3.67 Å), 3 Ag at 3.48 Å and 1 Y at 3.52 Å", "Ag": "4 In (3 at 2.81 and 1 at 2.99 Å) and 6 Y (3 at 3.09 and 3 at 3.48 Å)", "In1": "3 In at 2.89 Å, 1 Ag at 2.99 Å and 6 Y (3 at 3.19 and 3 at 3.67 Å)", "In2": "3 Ag at 2.81 Å, 1 In at 3.16 Å and 6 Y (3 at 3.19 and 3 at 3.37 Å)", "In3": "4 In (3 at 2.89 and 1 at 3.16 Å) and 6 Y (3 at 3.17 and 3 at 3.68 Å)"}, "lowest_mixture_of_other_formulas": [{"formula": "Y3AgIn5", "space_group": "P-62m", "share_of_atoms": 0.75, "formation_energy_eV_per_atom": -0.566, "structure_is_by_analogy": true}, {"formula": "YAgIn", "space_group": "P-62m", "share_of_atoms": 0.25, "formation_energy_eV_per_atom": -0.513, "structure_is_by_analogy": true}], "energy_above_that_mixture_meV_per_atom": -17}, "structure": {"cell": {"a": 4.781, "c": 7.524}, "sites": [["Y", "1a", 0, 0, 0], ["Y", "1a", 0, 0, 0.4679], ["Ag", "1b", "1/3", "2/3", 0.1859], ["In", "1b", "1/3", "2/3", 0.7885], ["In", "1c", "2/3", "1/3", 0.256], ["In", "1c", "2/3", "1/3", 0.6756]], "relaxed_in": "r²SCAN", "before_relaxation": {"source": "a guess, made by putting other elements into another crystal's structure, and relaxing or resizing it with learned potentials", "space_group": "P3m1", "cell": {"a": 4.77, "c": 7.457}, "sites": [["Y", "1a", 0, 0, 0], ["Y", "1a", 0, 0, 0.4774], ["Ag", "1b", "1/3", "2/3", 0.1907], ["In", "1b", "1/3", "2/3", 0.7864], ["In", "1c", "2/3", "1/3", 0.2589], ["In", "1c", "2/3", "1/3", 0.6871]]}}, "notes_on_the_results": {"notes": ["The relaxed crystal is itself among the listed phases, one built by analogy with a form of Y₂AgGa₃.", "No lower state came from starting with parallel spins.", "Its electrons could fill whole bands, but these overlap the next by at least 0.71 eV."]}, "run_times": {"relaxation_and_ground_state": ["The learned potential PET-MAD, first guess at the structure, which DFT may not use (6 atoms): 20 s on 4 vCPUs (AMD EPYC).", "r²SCAN single point, 5 runs (6 atoms): from 8 s (288 k-points, light settings) to 18 s (756 k-points) on 4 vCPUs (AMD EPYC), summing to 70 s.", "r²SCAN relaxation (6 atoms, 288 k-points, 6 steps): 21 s on 4 vCPUs (AMD EPYC).", "r²SCAN single point with band energies (6 atoms, 384 k-points, bands at 190 k-points): 30 s on 4 vCPUs (AMD EPYC).", "Together these used 9.4 vCPU-minutes."]}}